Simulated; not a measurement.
{"series": "SiCl2N(C(CH3)(NCH(CH3)2))(CH(CH3)2)* → SiClN(C(CH3)(NCH(CH3)2))(CH(CH3)2)* + Cl*, on the clean faces of conductors", "what_changes": "the face", "about": "These values are gathered from the members' own records, and the series may have further members that aren't given here. A pair of members is compared in the methods that have both. The methods disagree on it if two put it in opposite orders, each by more than any stated margin, and it's otherwise too close to tell if one is within that margin. Signs are counted likewise. A percentage is null where the mean size is within the margin. Agreement between methods doesn't show that they're right.", "quantities": [{"quantity": "the reaction's energy, in eV", "methods_and_checks": ["Plane-wave PAW DFT. rev-vdW-DF2 made the structures and vibrations, from starts that learned potentials proposed, and r²SCAN+rVV10, optB88-vdW and RPBE are single points on those structures. optB88-vdW is close kin to rev-vdW-DF2, so their agreement shows little, and RPBE has no dispersion, so it binds large fragments too weakly. A star marks what is adsorbed. Each fragment is alone in its cell on a clean face, where a film that grows is crowded and rough. Energies are electronic, with no zero-point energy unless they say so. Against 9 binding energies of H, O and small molecules on Ru, Rh and Ir, derived from measurements, the mean absolute error was 0.33 eV (29% of the mean size) in rev-vdW-DF2, 0.49 (43%) in r²SCAN+rVV10, 0.33 (29%) in optB88-vdW and 0.29 (25%) in RPBE. In rev-vdW-DF2, all of them were too strong. RPBE's error is mostly that of NH₃ and two alkanes, which it binds too weakly or not at all. In rev-vdW-DF2, 7 differences between them of over 0.2 eV (0.61 on average) were 25% off, and 100% had the right sign. So rev-vdW-DF2 missed our pass mark (0.2 eV and 25%, with differences under 50% off and 85% right in sign). Trends between faces are barely tested. No measured case had a halogen, a precursor or a large ligand, or was on Mo or a compound."], "members": [{"member": "CoSi(100)", "rev-vdW-DF2": 0.12, "r²SCAN+rVV10": 0.03, "optB88-vdW": 0.26, "RPBE": -0.04}, {"member": "CoSi₂(110)", "rev-vdW-DF2": -0.19, "r²SCAN+rVV10": -0.25, "optB88-vdW": -0.2, "RPBE": -0.2}, {"member": "CoSi₂(111)", "rev-vdW-DF2": 0.03, "r²SCAN+rVV10": -0.11, "optB88-vdW": 0.09, "RPBE": -0.1}, {"member": "NiSi(010)", "rev-vdW-DF2": -0.35, "r²SCAN+rVV10": -0.46, "optB88-vdW": -0.35, "RPBE": -0.68}, {"member": "NiSi(111)", "note": "SiClN(C(CH3)(NCH(CH3)2))(CH(CH3)2)* moves an atom of the slab by 1.02 Å, so it doesn't simply lie on the face as that was cut.", "rev-vdW-DF2": -0.69, "r²SCAN+rVV10": -0.86, "optB88-vdW": -0.61, "RPBE": -0.63}, {"member": "NiSi₂(111)", "rev-vdW-DF2": -0.37, "r²SCAN+rVV10": -0.41, "optB88-vdW": -0.3, "RPBE": -0.42}, {"member": "δ-Ni₂Si(100)", "rev-vdW-DF2": -0.48, "r²SCAN+rVV10": -0.6, "optB88-vdW": -0.35, "RPBE": -0.52}], "agreement": {"margin": 0.05, "all methods but RPBE": {"on_each_member's_sign": {"agree": 5, "disagree": 1, "too_close_to_tell": 1}, "on_each_pair's_order": {"agree": 18, "disagree": 0, "too_close_to_tell": 3}}, "all methods": {"on_each_member's_sign": {"agree": 5, "disagree": 1, "too_close_to_tell": 1}, "on_each_pair's_order": {"agree": 17, "disagree": 1, "too_close_to_tell": 3}}, "r²SCAN+rVV10 against rev-vdW-DF2": {"on_each_member's_sign": {"agree": 5, "disagree": 0, "too_close_to_tell": 2}, "on_each_pair's_order": {"agree": 20, "disagree": 0, "too_close_to_tell": 1}, "mean_difference": -0.104, "mean_absolute_difference_as_percent_of_the_mean_size": 32.7, "mean_absolute_difference_in_changes_between_members_as_percent_of_their_mean_size": 16.0}, "optB88-vdW against rev-vdW-DF2": {"on_each_member's_sign": {"agree": 6, "disagree": 0, "too_close_to_tell": 1}, "on_each_pair's_order": {"agree": 18, "disagree": 0, "too_close_to_tell": 3}, "mean_difference": 0.0671, "mean_absolute_difference_as_percent_of_the_mean_size": 22.0, "mean_absolute_difference_in_changes_between_members_as_percent_of_their_mean_size": 20.1}, "RPBE against rev-vdW-DF2": {"on_each_member's_sign": {"agree": 5, "disagree": 0, "too_close_to_tell": 2}, "on_each_pair's_order": {"agree": 18, "disagree": 1, "too_close_to_tell": 2}, "mean_difference": -0.0943, "mean_absolute_difference_as_percent_of_the_mean_size": 35.0, "mean_absolute_difference_in_changes_between_members_as_percent_of_their_mean_size": 43.0}}}, {"quantity": "the barrier, as the rise from the reactants to the highest of them, the top and the products, in eV", "methods_and_checks": ["Plane-wave PAW DFT. rev-vdW-DF2 made the structures and vibrations, from starts that learned potentials proposed, and r²SCAN+rVV10, optB88-vdW and RPBE are single points on those structures. optB88-vdW is close kin to rev-vdW-DF2, so their agreement shows little, and RPBE has no dispersion, so it binds large fragments too weakly. A star marks what is adsorbed. Each fragment is alone in its cell on a clean face, where a film that grows is crowded and rough. Energies are electronic, with no zero-point energy unless they say so. Against 15 barriers of small molecules on Ru, Rh, Ir and NiAl, derived from measurements (three are those of functionals that match molecular beams, one of them RPBE), the mean absolute error was 0.41 eV (46% of the mean size) in rev-vdW-DF2, 0.50 (55%) in r²SCAN+rVV10, 0.35 (39%) in optB88-vdW and 0.16 (18%) in RPBE. On average rev-vdW-DF2 put the 7 from the gas 0.56 eV (77%) too low, the 5 splittings on the surface 0.29 eV (31%) too low and the 3 recombinations 0.28 eV (22%) too high. In rev-vdW-DF2, 29 differences between them of over 0.2 eV (0.87 on average) were 58% off, and 86% had the right sign. So rev-vdW-DF2 missed our pass mark (0.2 eV and 25%, with differences under 50% off and 85% right in sign). RPBE met it. Trends between faces are barely tested. No measured case had a halogen, a precursor or a large ligand, or was on Mo or a silicide."], "members": [{"member": "CoSi(100)", "rev-vdW-DF2": 0.47, "r²SCAN+rVV10": 0.51, "optB88-vdW": 0.47, "RPBE": 0.52}, {"member": "CoSi₂(110)", "note": "On a rigid slab the saddle has no imaginary mode, so its lowest one is left out of the rates.", "rev-vdW-DF2": 0.32, "r²SCAN+rVV10": 0.37, "optB88-vdW": 0.34, "RPBE": 0.47}, {"member": "CoSi₂(111)", "rev-vdW-DF2": 0.5, "r²SCAN+rVV10": 0.52, "optB88-vdW": 0.53, "RPBE": 0.44}, {"member": "NiSi(010)", "rev-vdW-DF2": 0.19, "r²SCAN+rVV10": 0.22, "optB88-vdW": 0.21, "RPBE": 0.21}, {"member": "NiSi(111)", "note": "SiClN(C(CH3)(NCH(CH3)2))(CH(CH3)2)* moves an atom of the slab by 1.02 Å, so it doesn't simply lie on the face as that was cut. ", "rev-vdW-DF2": 0.34, "r²SCAN+rVV10": 0.25, "optB88-vdW": 0.36, "RPBE": 0.45}, {"member": "NiSi₂(111)", "rev-vdW-DF2": 0.26, "r²SCAN+rVV10": 0.34, "optB88-vdW": 0.36, "RPBE": 0.43}, {"member": "δ-Ni₂Si(100)", "rev-vdW-DF2": 0.22, "r²SCAN+rVV10": 0.26, "optB88-vdW": 0.22, "RPBE": 0.23}], "agreement": {"margin": 0.05, "all methods but RPBE": {"on_each_member's_sign": {"agree": 7, "disagree": 0}, "on_each_pair's_order": {"agree": 13, "disagree": 1, "too_close_to_tell": 7}}, "all methods": {"on_each_member's_sign": {"agree": 7, "disagree": 0}, "on_each_pair's_order": {"agree": 9, "disagree": 2, "too_close_to_tell": 10}}, "r²SCAN+rVV10 against rev-vdW-DF2": {"on_each_member's_sign": {"agree": 7, "disagree": 0}, "on_each_pair's_order": {"agree": 13, "disagree": 1, "too_close_to_tell": 7}, "mean_difference": 0.0243, "mean_absolute_difference_as_percent_of_the_mean_size": 15.2, "mean_absolute_difference_in_changes_between_members_as_percent_of_their_mean_size": 38.4}, "optB88-vdW against rev-vdW-DF2": {"on_each_member's_sign": {"agree": 7, "disagree": 0}, "on_each_pair's_order": {"agree": 15, "disagree": 0, "too_close_to_tell": 6}, "mean_difference": 0.0271, "mean_absolute_difference_as_percent_of_the_mean_size": 8.3, "mean_absolute_difference_in_changes_between_members_as_percent_of_their_mean_size": 23.8}, "RPBE against rev-vdW-DF2": {"on_each_member's_sign": {"agree": 7, "disagree": 0}, "on_each_pair's_order": {"agree": 11, "disagree": 0, "too_close_to_tell": 10}, "mean_difference": 0.0643, "mean_absolute_difference_as_percent_of_the_mean_size": 24.8, "mean_absolute_difference_in_changes_between_members_as_percent_of_their_mean_size": 70.2}}}]}